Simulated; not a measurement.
{"formula": "Cd2ZnSe3", "space_group": "Imm2", "property": "surface energy and band edges", "of": {"face": "(1 3 2)", "terminations": ["Se, with Cd2ZnSe at 0.12 Å beneath it as cut", "Se, with Cd2ZnSe at 0.12 Å beneath it as cut"]}, "method": {"name": "r²SCAN+rVV10 on a slab, with HSE06 for the band edges that are marked so", "program": "dft", "known_error": "In our tests on ten faces, ionisation energies were on average 0.4 eV off in HSE06 and 0.8 in r²SCAN, and up to 1.1 and 1.7 too low (MgO), and seven faces' affinities 0.3 and 0.4 eV off on average, and up to 0.9 and 1.2; the surface energy is untested."}, "notes": ["The cut breaks 5.3 Cd–Se (2.63 to 2.64 Å) and 2.7 Zn–Se (2.44 to 2.48 Å) bonds per nm², for the two new faces together.", "The slab's two sides end in the same planes, but their atoms may lie differently, so its energy and stress are their means, and any pair of numbers has one for each.", "The slab is bare and stoichiometric. A learned potential (PET-OMat) chose its cut and starting positions, from which r²SCAN+rVV10 relaxed it, with its middle held. A reconstruction may have been missed.", "The remaining notes are on the crystal's structure and ground state.", "The gap in r²SCAN+rVV10 is typically 20 to 30% too narrow, by our tests."], "values": {"mean_surface_energy_J_per_m2": 0.49, "ionisation_energy_eV": [5.88, 5.97], "electron_affinity_eV": [4.7, 4.79], "ionisation_energy_hse06_eV": [6.17, 6.26], "electron_affinity_hse06_eV": [4.46, 4.55], "mean_tensile_surface_stress_averaged_over_directions_N_per_m": 0.3, "outer_atoms_move_out_from_slab_middle_A": [{"Se": 0.11}, {"Se": 0.22}]}, "structure": {"cell": {"a": 4.179, "b": 12.61, "c": 5.976}, "sites": [["Cd", "4d", 0, 0.3367, 0], ["Zn", "2a", 0, 0, 0.0014], ["Se", "2b", 0, 0.5, 0.7237], ["Se", "4d", 0, 0.1586, 0.7676]], "relaxed_in": "r²SCAN+rVV10", "starting_structure": "a calculated one from the Alexandria database", "slab": {"atoms": 48, "thickness_A": 16.8, "surface_cell": {"a": 7.28, "b": 10.27, "gamma": 89.7}}}, "ground_state": {"method": "r²SCAN+rVV10", "program": "dft", "energy_above_hull_meV_per_atom": 8, "magnetic_order": "none"}, "run_times": {"this_property": ["The learned potential PET-OMat, first guess at the structure, which DFT may not use (6 atoms): 10 s on 4 vCPUs (AMD EPYC).", "The learned potential PET-OMat, screening and relaxations of candidate slabs, 3 runs (at most 128 atoms): from 20 s (1 face) to 2.8 min (14 faces) on 16 vCPUs (Intel Xeon), summing to 3.9 min.", "r²SCAN+rVV10 relaxation in a fixed cell, 2 runs (cell with vacuum): 17 s (12 atoms, 12 k-points, 5 steps) and 55 s (30 atoms, 6 k-points, 4 steps) on 4 vCPUs (AMD EPYC).", "r²SCAN+rVV10 relaxation in a fixed cell, 3 runs (cell with vacuum): from 22 s (18 atoms, 12 k-points, 5 steps) to 1.7 min (48 atoms, 6 k-points, 5 steps) on 16 vCPUs (AMD EPYC), summing to 3.1 min.", "r²SCAN+rVV10 relaxation in a fixed cell (30 atoms, 6 k-points, cell with vacuum, 5 steps): 4 s on one H100 GPU.", "r²SCAN+rVV10 single point, 9 runs: from 6 s (6 atoms, 80 k-points) to 69 s (30 atoms, 8 k-points, cell with vacuum) on 4 vCPUs, summing to 3.6 min.", "r²SCAN+rVV10 single point, 4 runs (cell with vacuum): from 15 s (30 atoms, 4 k-points) to 56 s (48 atoms, 8 k-points) on 16 vCPUs (AMD EPYC), summing to 2.5 min.", "r²SCAN+rVV10 single point with band energies, 3 runs (cell with vacuum): from 42 s (18 atoms, 20 k-points, bands at 33 k-points) to 1.7 min (48 atoms, 8 k-points, bands at 18 k-points) on 16 vCPUs (AMD EPYC), summing to 4.2 min.", "r²SCAN+rVV10 single point with band energies, 2 runs (6 atoms, bands at 1 k-point): 6 s (48 k-points) and 9 s (135 k-points) on 4 vCPUs (AMD EPYC).", "HSE06 single point (6 atoms, 135 k-points): 12 s on 16 vCPUs (AMD EPYC).", "HSE06 single point, 3 runs (cell with vacuum): from 92 s (12 atoms, 9 k-points) to 20 min (30 atoms, 4 k-points) on 16 vCPUs (AMD EPYC), summing to 31 min.", "Together these used 12 vCPU-hours and 4 s of an H100.", "These runs were for 3 cuts of its faces together."]}}